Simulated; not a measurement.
{"formula": "Zr2Cu2Al", "space_group": "Cmmm", "property": "electric field gradients and quadrupole couplings", "method": {"name": "r²SCAN", "program": "dft", "known_error": "In our tests on 74 crystals, 83 quadrupole couplings of various elements lay typically 10% from the measured ones, and within 25% four times in five, though small ones can be far off."}, "notes": ["The gradients are for atoms at rest. Vzz is the tensor's principal value of largest size. A coupling is the size of eQVzz/h, for the isotope's tabulated quadrupole moment Q (Stone, IAEA, INDC(NDS)-0833, 2021)."], "caution": "Some of these results are doubtful; see the notes after them.", "values": {"sites": {"Zr": {"Vzz_1e21_V_per_m2": -2.16, "asymmetry": 0.58, "isotope": "91Zr", "quadrupole_coupling_size_MHz": 9.19, "highest_NQR_line_MHz": 2.61}, "Cu": {"Vzz_1e21_V_per_m2": 4.96, "asymmetry": 0.23, "Vzz_axis": "along c", "isotope": "63Cu", "quadrupole_coupling_size_MHz": 26.4, "highest_NQR_line_MHz": 13.3}, "Al": {"Vzz_1e21_V_per_m2": 1.98, "asymmetry": 0.03, "isotope": "27Al", "quadrupole_coupling_size_MHz": 7.02, "highest_NQR_line_MHz": 2.11}}}, "structure": {"cell": {"a": 4.169, "b": 13.023, "c": 3.106}, "sites": [["Zr", "4i", 0, 0.123, 0], ["Cu", "4j", 0, 0.3028, 0.5], ["Al", "2c", 0.5, 0, 0.5]], "relaxed_in": "r²SCAN", "starting_structure": "a calculated one from the Materials Project"}, "ground_state": {"method": "r²SCAN", "program": "dft", "energy_above_hull_meV_per_atom": 33, "magnetic_order": "none"}, "notes_on_the_results": {"notes": ["By Löwdin's projections, Cu's d orbitals hold 9.65 electrons, and dxy + dx²−y² − (dxz + dyz)/2 − dz² is −0.03, with z along the axis of Vzz. These counts move charge from anions to cations, so they compare only between sites with like neighbours, and to about 0.03 electron. A positive imbalance makes Vzz more positive, but uneven p orbitals, which aren't counted, often outweigh it.", "At Zr and Al, a coarser mesh of k-points may change the gradient by up to a quarter, or by 0.04 × 10²¹ V/m² where it is small."]}, "run_times": {"this_property": ["r²SCAN single point with electric field gradients (5 atoms, 4,704 k-points): 14 s on 16 vCPUs (AMD EPYC).", "r²SCAN single point with electric field gradients (5 atoms, 2,100 k-points): 25 s on 4 vCPUs (AMD EPYC).", "r²SCAN single point (5 atoms, 1,080 k-points): 19 s on 4 vCPUs (AMD EPYC).", "Together these used 6.7 vCPU-minutes."]}}